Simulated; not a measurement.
{"formula": "Y2Ir4ZnGe3", "space_group": "P-4m2", "property": "orbital make-up of the electronic states", "method": {"name": "r²SCAN, with Löwdin's projections of the states", "program": "our DFT code", "known_error": "In our tests on 61 crystals, our DFT code and VASP agreed within 0.05 eV on a centre and 1 point on a share nine times in ten, but another choice of orbitals often changes a share by 10 to 60% of itself, and typically moves a centre by 0.1 eV, or by 0.3 for an early metal's d and 0.7 for a metal's p."}, "notes": ["Our DFT code projects the states on free atoms' orbitals, made orthogonal by Löwdin's method, and our own script averages over energy, so counts and shares are approximate.", "A shell's centre is the mean energy of the middle 80% of its filled states, over all its element's atoms, and its marks are the means around their 10% and 90% points. Its count includes its share of the bonds, so a formally empty shell has one too.", "In our tests against measurement (in arXiv:1505.05245 and arXiv:2007.11150), r²SCAN put the d states of Zn and Cd 1.6 to 3.2 eV too high.", "Energies are from the Fermi level, and states are counted down to −12 eV, or −17 for Y 4d, Zn 3d, Ge 4s and Ge 4p. A shell may have gaps between its marks, so its centre is a mean and needn't be a level. Weight in a distant band can pull a mark far out, and the centre too.", "Densities of states are of both spins, and are converged to about 5%, except beside narrow peaks and in dips. Those at the Fermi level are averaged over about 0.1 eV, so beside a steep edge they take in its tail.", "The rest of the states lies in shells that aren't named, such as most elements' outer s, or in no orbital, as between the atoms. Most metals' empty p shells aren't projected on, so their neighbours' counts and shares take in part of that weight.", "The d shell of Y is wide enough to take in part of the neighbours' states, so its weight in the filled states and at the Fermi level can be too high.", "These states are calculated without spin–orbit coupling, which would split Ir 5d."], "structure": {"cell": {"a": 4.143, "c": 10.28}, "sites": [["Y", "2g", 0, 0.5, 0.2494], ["Ir", "1a", 0, 0, 0], ["Ir", "1b", 0.5, 0.5, 0], ["Ir", "2g", 0, 0.5, 0.6356], ["Zn", "1c", 0.5, 0.5, 0.5], ["Ge", "1d", 0, 0, 0.5], ["Ge", "2g", 0, 0.5, 0.8689]], "relaxed_in": "r²SCAN", "starting_structure": "a calculated one from the Alexandria database"}, "values": {"filled_shells": {"Y 4d": {"electrons_per_atom": 2.0, "centre_eV": -2.96, "lower_mark_eV": -7.9, "upper_mark_eV": -0.3}, "Ir 5d": {"electrons_per_atom": 8.2, "centre_eV": -3.05, "lower_mark_eV": -5.5, "upper_mark_eV": -1.4}, "Zn 3d": {"electrons_per_atom": 9.9, "centre_eV": -7.5, "lower_mark_eV": -7.6, "upper_mark_eV": -6.7}, "Ge 4s": {"electrons_per_atom": 1.4, "centre_eV": -9.81, "lower_mark_eV": -11.1, "upper_mark_eV": -4.2}, "Ge 4p": {"electrons_per_atom": 2.9, "centre_eV": -4.3, "lower_mark_eV": -6.6, "upper_mark_eV": -1.1}}, "states_at_the_fermi_level_per_eV_per_atom": 0.57, "mean_states_per_eV_per_atom_in_ranges_from_the_fermi_level": {"−1.5 to 0 eV": 0.44, "−0.3 to 0 eV": 0.51, "0 to 0.3 eV": 0.57, "0 to 1.5 eV": 0.47}, "shares_at_the_fermi_level_percent": {"Ir 5d": 33, "Y 4d": 28, "Ge 4p": 24, "Ge 4s": 2, "the rest": 12}, "states_at_the_fermi_level_per_eV_per_atom_of_its_element": {"Y 4d": 0.8, "Ir 5d": 0.47, "Zn 3d": 0.02, "Ge 4s": 0.047, "Ge 4p": 0.46}}, "ground_state": {"method": "r²SCAN", "program": "our DFT code", "energy_above_hull_meV_per_atom": 47, "magnetic_order": "none"}, "notes_on_the_results": {"notes": ["Within 1.5 eV of the Fermi level the density of states, per eV and atom and averaged over about 0.1 eV, is highest (0.73) at the lower end of that range. Within 1.5 eV of the Fermi level it is lowest (0.32) at +0.45 eV."]}, "run_times": {"this_property": ["Our DFT code, r²SCAN single point with density of states (10 atoms, 324 k-points, 1,792-point k-mesh for the density of states): 32 s on 16 vCPUs (AMD EPYC)."]}}